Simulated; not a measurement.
{"formula": "In7GaP8", "space_group": "F-43m", "property": "point defect", "of": {"defect": "P on Ga's site"}, "method": {"name": "r²SCAN+rVV10 supercell at one k-point, searched from several starting structures in PBEsol, corrected for its size, and set against HSE06's band edges", "program": "VASP 6.6.1, with our DFT code for the band edges and the permittivity, and pydefect 0.10.1 for the correction", "known_error": "This sort of defect wasn't checked systematically, but donors' levels deeper than 0.1 eV were 0.4 eV from measured ones on average, and anion vacancies' 0.6 eV; formation energies were 0.5 eV off for Schottky and Frenkel pairs, nearly all in halides, and a like calculation of neutral oxygen vacancies was 0.8 eV off."}, "notes": ["Charges from +2 to 0 were calculated, in a supercell of 64 atoms whose images lie 11.7 Å apart. There, at one mean-value k-point, away from Γ, VASP relaxed eight defect structures with PBEsol, and then, with r²SCAN+rVV10, the best at each charge that the defect held. A relaxation stops, often at its first step in the second functional, once it is predicted to gain under 4 meV more in the first or 8 meV in the second, and that gain is counted. One that runs out of steps may have up to 50 meV left. The size correction (after Kumagai and Oba) uses a static permittivity of 12.5."], "caution": "Some of these results are doubtful; see the notes after them.", "values": {"host_band_gap_eV": 1.41, "stable_charges": [2, 1, 0], "further_charges_may_be_stable": true, "transition_levels": [{"charges": "+2/+1", "above_valence_band_eV": 0.63, "below_conduction_band_eV": 0.77}, {"charges": "+1/0", "above_valence_band_eV": 0.85, "below_conduction_band_eV": 0.56}], "formation_energy_with_fermi_level_at_valence_band_top_eV": {"+2": 0.25, "+1": 0.88, "0": 1.73}, "formation_energy_with_fermi_level_in_mid_gap_eV": 1.59, "growth_for_these_energies": {"favours_the_defect": "most", "chemical_potentials_from_elements_at_0_K_eV": {"P": 0.0, "Ga": -1.03}, "in_equilibrium_with": ["the phases into which the crystal would decompose, in its place", "elemental P", "solid InP from the Materials Project"]}, "opposite_growth": {"chemical_potentials_from_elements_at_0_K_eV": {"P": -0.7, "Ga": -0.32}, "in_equilibrium_with": ["the phases into which the crystal would decompose, in its place", "elemental In", "solid GaP from the Materials Project"], "adds_to_formation_energy_eV": 1.41}, "unpaired_electrons": {"+2": 0, "+1": 1, "0": 0}, "capture_of_a_carrier": {"charge_before": 2, "captures": "electron", "zero_phonon_line_eV": 0.77, "relaxation_energy_eV": 0.2, "mean_phonon_energy_meV": 30, "huang_rhys_factor": 6.9, "classical_barrier_to_nonradiative_capture_eV": 0.4, "emission_peak_if_radiative_eV": 0.57, "emission_width_at_300_K_eV": 0.25}}, "structure": {"cell": {"a": 11.661}, "sites": [["In", "4a", 0, 0, 0], ["In", "24g", 0.0004, 0.25, 0.25], ["Ga", "4b", 0.5, 0.5, 0.5], ["P", "16e", 0.3804, 0.3804, 0.3804], ["P", "16e", 0.875, 0.875, 0.875]], "relaxed_in": "r²SCAN+rVV10", "starting_structure": "an ordered model of a disordered alloy, made by putting other elements into a structure from the Materials Project or the Crystallography Open Database and relaxing it with the learned potential PET-OMat"}, "ground_state": {"method": "r²SCAN+rVV10", "program": "our DFT code", "energy_above_hull_meV_per_atom": 14, "magnetic_order": "none"}, "notes_on_the_results": {"notes": ["Aligned by the mean electrostatic potential, HSE06's valence-band top lies 0.23 eV below r²SCAN+rVV10's, and its conduction-band bottom 0.16 eV above r²SCAN+rVV10's, whose gap is 1.02 eV with the supercell's settings. Unless it is said below, a deep level stays put while those edges move, so its depth changes by that edge's shift.", "At a charge of +2, it has 4 P at 2.26 Å, where Ga had 4 P at 2.41 Å. At a charge of +1, with one unpaired electron and 58% of the atoms' spin on four P, it has 4 P at 2.28 to 2.33 Å, where Ga had 4 P at 2.41 Å. At a charge of 0, it has 4 P at 2.33 to 2.44 Å, where Ga had 4 P at 2.41 Å.", "These energies put the crystal 14 meV per atom above its competing phases of other formulas, which is within the functional's error, so it is taken as level with them, which narrows the chemical potentials' range or fixes them.", "At a charge of +2 the defect can capture an electron from the conduction-band bottom, which frees 0.77 eV. The atoms then move, by 2.0 amu^½ Å in mass-weighted distance, and give 0.20 eV to phonons, so the emission peaks at 0.57 eV. Of that relaxation, 0.04 eV is the correction for the cell's size, mostly for the ions' polarisation beyond it. The motion and its forces are only those within the cell. By the forces that set off that motion, the phonons' mean energy is 30 meV, and so the Huang–Rhys factor is 6.9. That makes the band 0.18 eV wide at half its height in the cold, and 0.25 eV at 300 K. The two states' parabolas cross 0.40 eV up, which is the classical barrier to capture without light. Any error in HSE06's gap passes into these energies. Stiff modes rule the phonons' mean energy, so the Huang–Rhys factor is a lower bound. In our tests in GaN, this method's emission peaks were 0.15 to 0.9 eV too low.", "No run was made at a negative charge, since the search stops where PBEsol shows no level of the defect's own for more electrons, so such a state isn't ruled out. Not every starting structure settled in the search for a distortion that traps an electron at a charge of +2, so a lower state at a charge of +1 may have been missed.", "The charge +1 is stable by only 0.11 eV, which is within this method's error, so it may not be stable at all. Only the nearest neighbours are listed, so longer bonds may be left out.", "The remaining notes are on the crystal's structure and ground state.", "At its size, the gap in r²SCAN+rVV10 is typically 20 to 40% too narrow, by our tests, and can be under half the real one."]}, "run_times": {"this_property": ["Our DFT code, r²SCAN single point, 2 runs (16 atoms): 5 s (3×3×3 k-mesh) and 8 s (5×5×5 k-mesh) on 4 vCPUs (AMD EPYC).", "Our DFT code, r²SCAN single point with band energies, 3 runs (16 atoms): from 6 s (3×3×3 k-mesh, bands at 2 k-points) to 12 s (3×3×3 k-mesh, bands at 22 k-points) on 4 vCPUs (AMD EPYC), summing to 28 s.", "Our DFT code, HSE06 single point (16 atoms, 4×4×4 k-mesh): 46 s on 16 vCPUs (AMD EPYC).", "Our DFT code, r²SCAN DFPT Γ-point phonons, permittivity and Born charges with their ground state (16 atoms, 4×4×4 k-mesh, 6×6×6 k-mesh for the density and further k-points of its own for the field's response): 83 s on 16 vCPUs (AMD EPYC).", "pydefect, finite-size charge corrections, 8 runs: 2 to 3 s each on 4 vCPUs (AMD EPYC), summing to 17 s.", "Its runs, timed or not, include those on the perfect crystal, and any on an element, but not those behind its hull of competing phases."]}}